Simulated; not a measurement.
{"formula": "Ga3AlO6", "space_group": "P-1", "property": "effective masses", "method": {"name": "r²SCAN without spin–orbit coupling or phonons, as the bare bands' conductivity masses, averaged over each edge's carriers at 300 K", "program": "The DFT code and BoltzTraP2 26.3.1", "known_error": "We have no test on bands as narrow as its holes', whose masses depend strongly on the functional, and whose real carriers often hop as small polarons, while in our tests the electrons' masses of 12 semiconductors were 8% off HSE06's."}, "notes": ["A carrier's mass is the harmonic mean over directions.", "The distance to the next band is the least at one k-point, among the states within 0.1 eV of the edge.", "Coordinates of k are in the reciprocal axes of the conventional cell.", "The remaining notes are on the crystal's structure and ground state.", "The gap in r²SCAN is typically 20 to 30% too narrow, by our tests."], "values": {"electron_mass_mₑ": 0.31, "electron_masses_by_direction_mₑ": {"at 31° from the normal to the ab plane": 0.3, "at 40° from a": 0.31, "at 43° from the normal to the ac plane": 0.32}, "electron_density_of_states_mass_mₑ": 0.31, "effective_density_of_conduction_states_at_300_K_per_cm3": 4.2e+18, "conduction_bottom_at": "Γ", "distance_to_the_next_conduction_band_eV": 2.8, "hole_mass_mₑ": 3.9, "hole_masses_by_direction_mₑ": {"at 40° from b": 2.7, "at 37° from the normal to the ac plane": 3.8, "at 3° from a": 7.7}, "hole_density_of_states_mass_mₑ": 6.5, "effective_density_of_valence_states_at_300_K_per_cm3": 4.2e+20, "valence_top_at": "near k = (0.14, 0.52, 0.58)", "distance_to_the_next_valence_band_eV": 0.04}, "structure": {"cell": {"a": 6.001, "b": 6.244, "c": 6.498, "alpha": 71.31, "beta": 62.51, "gamma": 76.06}, "sites": [["Ga", "2i", 0.0764, 0.3186, 0.1892], ["Ga", "2i", 0.1054, 0.1787, 0.7049], ["Ga", "2i", 0.401, 0.8149, 0.2957], ["Al", "2i", 0.4206, 0.6808, 0.8207], ["O", "2i", 0.0618, 0.6551, 0.0613], ["O", "2i", 0.1294, 0.9929, 0.248], ["O", "2i", 0.2335, 0.3286, 0.3884], ["O", "2i", 0.2851, 0.6709, 0.6145], ["O", "2i", 0.3706, 0.998, 0.7633], ["O", "2i", 0.4497, 0.352, 0.9365]], "relaxed_in": "r²SCAN", "starting_structure": "an ordered model of a disordered alloy, made by putting other elements into a structure from the Materials Project or the Crystallography Open Database and relaxing it with the learned potential PET-OMat"}, "ground_state": {"method": "r²SCAN", "program": "dft", "energy_above_hull_meV_per_atom": 3, "magnetic_order": "none"}, "run_times": {"this_property": ["r²SCAN single point with band energies, 5 runs (20 atoms, 48 k-points): from 11 s (bands at 148 k-points) to 14 s (bands at 320 k-points) on 16 vCPUs (AMD EPYC), summing to 64 s.", "r²SCAN single point with band energies (20 atoms, 48 k-points, bands at 1 k-point): 12 s on 4 vCPUs (AMD EPYC).", "BoltzTraP2, band interpolation and Boltzmann transport (20 atoms, 4 bands, 677 irreducible k-points): 16 s on 4 vCPUs (AMD EPYC).", "Together these used 19 vCPU-minutes."]}}